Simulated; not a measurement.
{"series": "interstitial O beside site 65 in a stack of amorphous HfO₂ on amorphous InGa₃Zn₂O₈, and in stacks made from the same glass, by the channel's share of In among In and Ga", "what_changes": "the channel's share of In among In and Ga, and with it the glass's own bonds and built-in field, as it rearranged when its cations were replaced. So a change between members is partly an accident of this small cell, and needn't have the sign of the mean over a film", "about": "These values are gathered from the members' own records, and the series may have further members that aren't given here. A pair of members is compared in the methods that have both. The methods disagree on it if two put it in opposite orders, each by more than any stated margin, and it's otherwise too close to tell if one is within that margin. Signs are counted likewise. A percentage is null where the mean size is within the margin. Agreement between methods doesn't show that they're right.", "quantities": [{"quantity": "the formation energy of charge −1, in eV, with atoms exchanged with their elements and the Fermi level at the valence edge that each member names", "methods_and_checks": ["Plane-wave PAW DFT, with waves that fade out about a cutoff of 510 eV and end at 561, the one k-point (¼, ¼, ¼) and 0.01 eV of Gaussian smearing. The meta-GGA r²SCAN and the screened hybrid HSE06 each relaxed all the atoms, at a fixed lattice. Each cell is a periodic stack of 200 to 350 atoms or so, and a charge's images are corrected for in a model of layered dielectrics. Each charge has the lowest form that a search found near that site with the charge kept at the defect. Where a level lies outside the stack's gap, one of its charges is only metastable, and may lie several eV over a form that gives its carrier to the bands. A layer's band edges are calculated apart, in the same functional on a k-mesh, and lined up by the potential at its inner atoms. They are the bulk material's, and lack a thin layer's confinement, though a monolayer's are those of the lone sheet. A crystal's have r²SCAN's shift from spin–orbit coupling, which nothing else has, and a glass's lie in the tails of its bands. Against 10 measured levels of dangling bonds at Si and SiC under SiO₂, HSE06 was 0.58 eV off on average (28% of the gap). That failed our check, as it did no better between like cases than predicting no change. On Si its +1/0 levels were on average 0.31 eV too low (28%), and its 0/−1 levels 0.13 eV too high (12%). On SiC those of a C adatom over a second-layer C, which may not be the measured centre, were 2.01 eV too high (62%). Against 46 measured levels of main-group defects in bulk crystals, placed in the middle of such stacks' channels, HSE06 gave a value for 43, and was 0.13 eV off on average (7% of the gap). That missed our marks, but beat predicting no change between like cases. Against 24 measured levels of transition metals placed likewise, HSE06 was 0.18 eV off on average (13% of the gap). That passed our check. Against 9 measured levels in insulators, which are less surely assigned, HSE06 gave a value for 7, and was 0.54 eV off on average (8% of the insulator's calculated gap), mostly too low. That missed our marks, but beat predicting no change between like cases. Against 36 measured valence offsets at insulators, HSE06 was 0.73 eV off on average (36% of their size), mostly too low. That missed our marks, but beat predicting no change between like cases. HSE06's isotropic hyperfine couplings were a median of 22% from 9 measured ones. That missed our marks, but beat predicting no change between like cases."], "members": [{"member": "25%: interstitial O, 5.0 Å into the amorphous InGa₃Zn₂O₈ from interface 1, amorphous InGa₃Zn₂O₈ under amorphous HfO₂ (started beside O65), from the valence edge of amorphous InGa₃Zn₂O₈", "note": "In HSE06 these atoms have left their sites in the clean stack, by up to 1.6 Å: in charge −1, Zn42. The energies and levels of such a charge include that rearrangement. In charge −1 the atoms ended in different forms in HSE06 and r²SCAN, so part of their difference is one of structure. In HSE06's charge −1 the added atom has displaced one of the stack's own, which leaves O66 as the interstitial. A cell of twice the area moves HSE06's energy of charge −2 by +0.18 eV, so the values aren't converged to better than that. In HSE06's charge −1 the atoms that have moved or rebonded reach nearly or right across the cell, so that form may need its own periodic images. ", "HSE06": 3.57, "HISS": 4.21, "r²SCAN": 2.16}, {"member": "50%: interstitial O, 7.0 Å into the amorphous InGaZnO₄ from interface 2, amorphous InGaZnO₄ over amorphous HfO₂ (started beside O65), from the valence edge of amorphous InGaZnO₄", "note": "In HSE06 these atoms have left their sites in the clean stack, by up to 1.6 Å: in charge −1, O245. The energies and levels of such a charge include that rearrangement. In HSE06's charge −2 the stack has rebonded well beyond the defect, and an atom over 5 Å away has moved by over 1 Å. Its energy and levels include that rearrangement. In HSE06's charge −2 the added atom has displaced one of the stack's own, which leaves O78 as the interstitial. A cell of twice the area moves HSE06's energy of charge −2 by +0.36 eV, so the values aren't converged to better than that. In a cell of twice the area, charge −2 relaxed to other bonds, which is part of its change there.", "HSE06": 3.37, "HISS": 3.77}, {"member": "75%: interstitial O, 6.9 Å into the amorphous In₃GaZn₂O₈ from interface 1, amorphous In₃GaZn₂O₈ under amorphous HfO₂ (started beside O65), from the valence edge of amorphous In₃GaZn₂O₈", "note": "In HSE06 these atoms have left their sites in the clean stack, by up to 2.9 Å: in charge +2, Zn56 and O83. The energies and levels of such a charge include that rearrangement. In charge +2 and −1 the atoms ended in different forms in HSE06 and r²SCAN, so part of their difference is one of structure. In HSE06's charge +2 the added atom has pushed one of the stack's own over 2 Å away. The place given is the added atom's, and the trap may lie several Å from it. In a cell of twice the area, charge +2 relaxed to other bonds, which is part of its change there.", "HSE06": 3.05, "HISS": 3.57, "r²SCAN": 1.86}]}, {"quantity": "the formation energy of charge +1, in eV, with atoms exchanged with their elements and the Fermi level at the valence edge that each member names", "methods_and_checks": ["Plane-wave PAW DFT, with waves that fade out about a cutoff of 510 eV and end at 561, the one k-point (¼, ¼, ¼) and 0.01 eV of Gaussian smearing. The meta-GGA r²SCAN and the screened hybrid HSE06 each relaxed all the atoms, at a fixed lattice. Each cell is a periodic stack of 200 to 350 atoms or so, and a charge's images are corrected for in a model of layered dielectrics. Each charge has the lowest form that a search found near that site with the charge kept at the defect. Where a level lies outside the stack's gap, one of its charges is only metastable, and may lie several eV over a form that gives its carrier to the bands. A layer's band edges are calculated apart, in the same functional on a k-mesh, and lined up by the potential at its inner atoms. They are the bulk material's, and lack a thin layer's confinement, though a monolayer's are those of the lone sheet. A crystal's have r²SCAN's shift from spin–orbit coupling, which nothing else has, and a glass's lie in the tails of its bands. Against 10 measured levels of dangling bonds at Si and SiC under SiO₂, HSE06 was 0.58 eV off on average (28% of the gap). That failed our check, as it did no better between like cases than predicting no change. On Si its +1/0 levels were on average 0.31 eV too low (28%), and its 0/−1 levels 0.13 eV too high (12%). On SiC those of a C adatom over a second-layer C, which may not be the measured centre, were 2.01 eV too high (62%). Against 46 measured levels of main-group defects in bulk crystals, placed in the middle of such stacks' channels, HSE06 gave a value for 43, and was 0.13 eV off on average (7% of the gap). That missed our marks, but beat predicting no change between like cases. Against 24 measured levels of transition metals placed likewise, HSE06 was 0.18 eV off on average (13% of the gap). That passed our check. Against 9 measured levels in insulators, which are less surely assigned, HSE06 gave a value for 7, and was 0.54 eV off on average (8% of the insulator's calculated gap), mostly too low. That missed our marks, but beat predicting no change between like cases. Against 36 measured valence offsets at insulators, HSE06 was 0.73 eV off on average (36% of their size), mostly too low. That missed our marks, but beat predicting no change between like cases. HSE06's isotropic hyperfine couplings were a median of 22% from 9 measured ones. That missed our marks, but beat predicting no change between like cases."], "members": [{"member": "25%: interstitial O, 6.2 Å into the amorphous InGa₃Zn₂O₈ from interface 1, amorphous InGa₃Zn₂O₈ under amorphous HfO₂ (started beside O65), from the valence edge of amorphous InGa₃Zn₂O₈", "note": "In HSE06 these atoms have left their sites in the clean stack, by up to 1.6 Å: in charge −1, Zn42. The energies and levels of such a charge include that rearrangement. In charge −1 the atoms ended in different forms in HSE06 and r²SCAN, so part of their difference is one of structure. In HSE06's charge −1 the added atom has displaced one of the stack's own, which leaves O66 as the interstitial. A cell of twice the area moves HSE06's energy of charge −2 by +0.18 eV, so the values aren't converged to better than that. In HSE06's charge −1 the atoms that have moved or rebonded reach nearly or right across the cell, so that form may need its own periodic images. ", "HSE06": -0.61, "HISS": -1.13, "r²SCAN": 0.17}, {"member": "75%: interstitial O, 6.4 Å into the amorphous In₃GaZn₂O₈ from interface 2, amorphous In₃GaZn₂O₈ over amorphous HfO₂ (started beside O65), from the valence edge of amorphous In₃GaZn₂O₈", "note": "In HSE06 these atoms have left their sites in the clean stack, by up to 2.9 Å: in charge +2, Zn56 and O83. The energies and levels of such a charge include that rearrangement. In charge +2 and −1 the atoms ended in different forms in HSE06 and r²SCAN, so part of their difference is one of structure. In HSE06's charge +2 the added atom has pushed one of the stack's own over 2 Å away. The place given is the added atom's, and the trap may lie several Å from it. In a cell of twice the area, charge +2 relaxed to other bonds, which is part of its change there.", "HSE06": -0.06, "HISS": -0.58, "r²SCAN": 0.66}], "agreement": {"margin": 0.05, "all methods": {"on_each_member's_sign": {"agree": 0, "disagree": 2}, "on_each_pair's_order": {"agree": 1, "disagree": 0}}, "HISS against HSE06": {"on_each_member's_sign": {"agree": 2, "disagree": 0}, "on_each_pair's_order": {"agree": 1, "disagree": 0}, "mean_difference": -0.52, "mean_absolute_difference_as_percent_of_the_mean_size": 155.2, "mean_absolute_difference_in_changes_between_members_as_percent_of_their_mean_size": 0.0}, "r²SCAN against HSE06": {"on_each_member's_sign": {"agree": 0, "disagree": 2}, "on_each_pair's_order": {"agree": 1, "disagree": 0}, "mean_difference": 0.75, "mean_absolute_difference_as_percent_of_the_mean_size": 223.9, "mean_absolute_difference_in_changes_between_members_as_percent_of_their_mean_size": 10.9}}}, {"quantity": "the formation energy of charge 0, in eV, with atoms exchanged with their elements", "methods_and_checks": ["Plane-wave PAW DFT, with waves that fade out about a cutoff of 510 eV and end at 561, the one k-point (¼, ¼, ¼) and 0.01 eV of Gaussian smearing. The meta-GGA r²SCAN and the screened hybrid HSE06 each relaxed all the atoms, at a fixed lattice. Each cell is a periodic stack of 200 to 350 atoms or so, and a charge's images are corrected for in a model of layered dielectrics. Each charge has the lowest form that a search found near that site with the charge kept at the defect. Where a level lies outside the stack's gap, one of its charges is only metastable, and may lie several eV over a form that gives its carrier to the bands. A layer's band edges are calculated apart, in the same functional on a k-mesh, and lined up by the potential at its inner atoms. They are the bulk material's, and lack a thin layer's confinement, though a monolayer's are those of the lone sheet. A crystal's have r²SCAN's shift from spin–orbit coupling, which nothing else has, and a glass's lie in the tails of its bands. Against 10 measured levels of dangling bonds at Si and SiC under SiO₂, HSE06 was 0.58 eV off on average (28% of the gap). That failed our check, as it did no better between like cases than predicting no change. On Si its +1/0 levels were on average 0.31 eV too low (28%), and its 0/−1 levels 0.13 eV too high (12%). On SiC those of a C adatom over a second-layer C, which may not be the measured centre, were 2.01 eV too high (62%). Against 46 measured levels of main-group defects in bulk crystals, placed in the middle of such stacks' channels, HSE06 gave a value for 43, and was 0.13 eV off on average (7% of the gap). That missed our marks, but beat predicting no change between like cases. Against 24 measured levels of transition metals placed likewise, HSE06 was 0.18 eV off on average (13% of the gap). That passed our check. Against 9 measured levels in insulators, which are less surely assigned, HSE06 gave a value for 7, and was 0.54 eV off on average (8% of the insulator's calculated gap), mostly too low. That missed our marks, but beat predicting no change between like cases. Against 36 measured valence offsets at insulators, HSE06 was 0.73 eV off on average (36% of their size), mostly too low. That missed our marks, but beat predicting no change between like cases. HSE06's isotropic hyperfine couplings were a median of 22% from 9 measured ones. That missed our marks, but beat predicting no change between like cases."], "members": [{"member": "25%: interstitial O, 6.3 Å into the amorphous InGa₃Zn₂O₈ from interface 1, amorphous InGa₃Zn₂O₈ under amorphous HfO₂ (started beside O65), from the valence edge of amorphous InGa₃Zn₂O₈", "note": "In HSE06 these atoms have left their sites in the clean stack, by up to 1.6 Å: in charge −1, Zn42. The energies and levels of such a charge include that rearrangement. In charge −1 the atoms ended in different forms in HSE06 and r²SCAN, so part of their difference is one of structure. In HSE06's charge −1 the added atom has displaced one of the stack's own, which leaves O66 as the interstitial. A cell of twice the area moves HSE06's energy of charge −2 by +0.18 eV, so the values aren't converged to better than that. In HSE06's charge −1 the atoms that have moved or rebonded reach nearly or right across the cell, so that form may need its own periodic images. ", "HSE06": 0.67, "HISS": 0.57, "r²SCAN": 0.59}, {"member": "50%: interstitial O, 6.9 Å into the amorphous InGaZnO₄ from interface 2, amorphous InGaZnO₄ over amorphous HfO₂ (started beside O65), from the valence edge of amorphous InGaZnO₄", "note": "In HSE06 these atoms have left their sites in the clean stack, by up to 1.6 Å: in charge −1, O245. The energies and levels of such a charge include that rearrangement. In HSE06's charge −2 the stack has rebonded well beyond the defect, and an atom over 5 Å away has moved by over 1 Å. Its energy and levels include that rearrangement. In HSE06's charge −2 the added atom has displaced one of the stack's own, which leaves O78 as the interstitial. A cell of twice the area moves HSE06's energy of charge −2 by +0.36 eV, so the values aren't converged to better than that. In a cell of twice the area, charge −2 relaxed to other bonds, which is part of its change there.", "HISS": 0.9, "r²SCAN": 0.86}, {"member": "75%: interstitial O, 6.6 Å into the amorphous In₃GaZn₂O₈ from interface 2, amorphous In₃GaZn₂O₈ over amorphous HfO₂ (started beside O65), from the valence edge of amorphous In₃GaZn₂O₈", "note": "In HSE06 these atoms have left their sites in the clean stack, by up to 2.9 Å: in charge +2, Zn56 and O83. The energies and levels of such a charge include that rearrangement. In charge +2 and −1 the atoms ended in different forms in HSE06 and r²SCAN, so part of their difference is one of structure. In HSE06's charge +2 the added atom has pushed one of the stack's own over 2 Å away. The place given is the added atom's, and the trap may lie several Å from it. In a cell of twice the area, charge +2 relaxed to other bonds, which is part of its change there.", "HSE06": 1.21, "HISS": 1.15, "r²SCAN": 1.03}]}, {"quantity": "the formation energy of charge −2, in eV, with atoms exchanged with their elements and the Fermi level at the valence edge that each member names", "methods_and_checks": ["Plane-wave PAW DFT, with waves that fade out about a cutoff of 510 eV and end at 561, the one k-point (¼, ¼, ¼) and 0.01 eV of Gaussian smearing. The meta-GGA r²SCAN and the screened hybrid HSE06 each relaxed all the atoms, at a fixed lattice. Each cell is a periodic stack of 200 to 350 atoms or so, and a charge's images are corrected for in a model of layered dielectrics. Each charge has the lowest form that a search found near that site with the charge kept at the defect. Where a level lies outside the stack's gap, one of its charges is only metastable, and may lie several eV over a form that gives its carrier to the bands. A layer's band edges are calculated apart, in the same functional on a k-mesh, and lined up by the potential at its inner atoms. They are the bulk material's, and lack a thin layer's confinement, though a monolayer's are those of the lone sheet. A crystal's have r²SCAN's shift from spin–orbit coupling, which nothing else has, and a glass's lie in the tails of its bands. Against 10 measured levels of dangling bonds at Si and SiC under SiO₂, HSE06 was 0.58 eV off on average (28% of the gap). That failed our check, as it did no better between like cases than predicting no change. On Si its +1/0 levels were on average 0.31 eV too low (28%), and its 0/−1 levels 0.13 eV too high (12%). On SiC those of a C adatom over a second-layer C, which may not be the measured centre, were 2.01 eV too high (62%). Against 46 measured levels of main-group defects in bulk crystals, placed in the middle of such stacks' channels, HSE06 gave a value for 43, and was 0.13 eV off on average (7% of the gap). That missed our marks, but beat predicting no change between like cases. Against 24 measured levels of transition metals placed likewise, HSE06 was 0.18 eV off on average (13% of the gap). That passed our check. Against 9 measured levels in insulators, which are less surely assigned, HSE06 gave a value for 7, and was 0.54 eV off on average (8% of the insulator's calculated gap), mostly too low. That missed our marks, but beat predicting no change between like cases. Against 36 measured valence offsets at insulators, HSE06 was 0.73 eV off on average (36% of their size), mostly too low. That missed our marks, but beat predicting no change between like cases. HSE06's isotropic hyperfine couplings were a median of 22% from 9 measured ones. That missed our marks, but beat predicting no change between like cases."], "members": [{"member": "25%: interstitial O, 6.5 Å into the amorphous InGa₃Zn₂O₈ from interface 1, amorphous InGa₃Zn₂O₈ under amorphous HfO₂ (started beside O65), from the valence edge of amorphous InGa₃Zn₂O₈", "note": "In HSE06 these atoms have left their sites in the clean stack, by up to 1.6 Å: in charge −1, Zn42. The energies and levels of such a charge include that rearrangement. In charge −1 the atoms ended in different forms in HSE06 and r²SCAN, so part of their difference is one of structure. In HSE06's charge −1 the added atom has displaced one of the stack's own, which leaves O66 as the interstitial. A cell of twice the area moves HSE06's energy of charge −2 by +0.18 eV, so the values aren't converged to better than that. In HSE06's charge −1 the atoms that have moved or rebonded reach nearly or right across the cell, so that form may need its own periodic images. ", "HSE06": 4.98, "HISS": 6.1, "r²SCAN": 2.81}, {"member": "50%: interstitial O, 0.9 Å into the amorphous InGaZnO₄ from interface 1, amorphous InGaZnO₄ under amorphous HfO₂ (started beside O65), from the valence edge of amorphous InGaZnO₄", "note": "In HSE06 these atoms have left their sites in the clean stack, by up to 1.6 Å: in charge −1, O245. The energies and levels of such a charge include that rearrangement. In HSE06's charge −2 the stack has rebonded well beyond the defect, and an atom over 5 Å away has moved by over 1 Å. Its energy and levels include that rearrangement. In HSE06's charge −2 the added atom has displaced one of the stack's own, which leaves O78 as the interstitial. A cell of twice the area moves HSE06's energy of charge −2 by +0.36 eV, so the values aren't converged to better than that. In a cell of twice the area, charge −2 relaxed to other bonds, which is part of its change there.", "HSE06": 4.3, "HISS": 5.15, "r²SCAN": 2.36}, {"member": "75%: interstitial O, 7.1 Å into the amorphous In₃GaZn₂O₈ from interface 2, amorphous In₃GaZn₂O₈ over amorphous HfO₂ (started beside O65), from the valence edge of amorphous In₃GaZn₂O₈", "note": "In HSE06 these atoms have left their sites in the clean stack, by up to 2.9 Å: in charge +2, Zn56 and O83. The energies and levels of such a charge include that rearrangement. In charge +2 and −1 the atoms ended in different forms in HSE06 and r²SCAN, so part of their difference is one of structure. In HSE06's charge +2 the added atom has pushed one of the stack's own over 2 Å away. The place given is the added atom's, and the trap may lie several Å from it. In a cell of twice the area, charge +2 relaxed to other bonds, which is part of its change there.", "HSE06": 4.45, "HISS": 5.34, "r²SCAN": 2.43}], "agreement": {"margin": 0.05, "all methods": {"on_each_member's_sign": {"agree": 3, "disagree": 0}, "on_each_pair's_order": {"agree": 3, "disagree": 0}}, "HISS against HSE06": {"on_each_member's_sign": {"agree": 3, "disagree": 0}, "on_each_pair's_order": {"agree": 3, "disagree": 0}, "mean_difference": 0.953, "mean_absolute_difference_as_percent_of_the_mean_size": 20.8, "mean_absolute_difference_in_changes_between_members_as_percent_of_their_mean_size": 39.7}, "r²SCAN against HSE06": {"on_each_member's_sign": {"agree": 3, "disagree": 0}, "on_each_pair's_order": {"agree": 3, "disagree": 0}, "mean_difference": -2.04, "mean_absolute_difference_as_percent_of_the_mean_size": 44.6, "mean_absolute_difference_in_changes_between_members_as_percent_of_their_mean_size": 33.8}}}, {"quantity": "the level +1/0, in eV over the valence edge that each member names", "methods_and_checks": ["Plane-wave PAW DFT, with waves that fade out about a cutoff of 510 eV and end at 561, the one k-point (¼, ¼, ¼) and 0.01 eV of Gaussian smearing. The meta-GGA r²SCAN and the screened hybrid HSE06 each relaxed all the atoms, at a fixed lattice. Each cell is a periodic stack of 200 to 350 atoms or so, and a charge's images are corrected for in a model of layered dielectrics. Each charge has the lowest form that a search found near that site with the charge kept at the defect. Where a level lies outside the stack's gap, one of its charges is only metastable, and may lie several eV over a form that gives its carrier to the bands. A layer's band edges are calculated apart, in the same functional on a k-mesh, and lined up by the potential at its inner atoms. They are the bulk material's, and lack a thin layer's confinement, though a monolayer's are those of the lone sheet. A crystal's have r²SCAN's shift from spin–orbit coupling, which nothing else has, and a glass's lie in the tails of its bands. Against 10 measured levels of dangling bonds at Si and SiC under SiO₂, HSE06 was 0.58 eV off on average (28% of the gap). That failed our check, as it did no better between like cases than predicting no change. On Si its +1/0 levels were on average 0.31 eV too low (28%), and its 0/−1 levels 0.13 eV too high (12%). On SiC those of a C adatom over a second-layer C, which may not be the measured centre, were 2.01 eV too high (62%). Against 46 measured levels of main-group defects in bulk crystals, placed in the middle of such stacks' channels, HSE06 gave a value for 43, and was 0.13 eV off on average (7% of the gap). That missed our marks, but beat predicting no change between like cases. Against 24 measured levels of transition metals placed likewise, HSE06 was 0.18 eV off on average (13% of the gap). That passed our check. Against 9 measured levels in insulators, which are less surely assigned, HSE06 gave a value for 7, and was 0.54 eV off on average (8% of the insulator's calculated gap), mostly too low. That missed our marks, but beat predicting no change between like cases. Against 36 measured valence offsets at insulators, HSE06 was 0.73 eV off on average (36% of their size), mostly too low. That missed our marks, but beat predicting no change between like cases. HSE06's isotropic hyperfine couplings were a median of 22% from 9 measured ones. That missed our marks, but beat predicting no change between like cases."], "members": [{"member": "25%: interstitial O, in charge +1, 6.2 Å into the amorphous InGa₃Zn₂O₈ from interface 1, amorphous InGa₃Zn₂O₈ under amorphous HfO₂; in charge 0, 6.3 Å into the amorphous InGa₃Zn₂O₈ from interface 1, amorphous InGa₃Zn₂O₈ under amorphous HfO₂ (started beside O65), from the valence edge of amorphous InGa₃Zn₂O₈", "note": "In HSE06 these atoms have left their sites in the clean stack, by up to 1.6 Å: in charge −1, Zn42. The energies and levels of such a charge include that rearrangement. In charge −1 the atoms ended in different forms in HSE06 and r²SCAN, so part of their difference is one of structure. In HSE06's charge −1 the added atom has displaced one of the stack's own, which leaves O66 as the interstitial. A cell of twice the area moves HSE06's energy of charge −2 by +0.18 eV, so the values aren't converged to better than that. In HSE06's charge −1 the atoms that have moved or rebonded reach nearly or right across the cell, so that form may need its own periodic images. ", "HSE06": 1.28, "HISS": 1.7, "TASK": 0.32, "r²SCAN": 0.43}, {"member": "75%: interstitial O, in charge +1, 6.4 Å into the amorphous In₃GaZn₂O₈ from interface 2, amorphous In₃GaZn₂O₈ over amorphous HfO₂; in charge 0, 6.6 Å into the amorphous In₃GaZn₂O₈ from interface 2, amorphous In₃GaZn₂O₈ over amorphous HfO₂ (started beside O65), from the valence edge of amorphous In₃GaZn₂O₈", "note": "In HSE06 these atoms have left their sites in the clean stack, by up to 2.9 Å: in charge +2, Zn56 and O83. The energies and levels of such a charge include that rearrangement. In charge +2 and −1 the atoms ended in different forms in HSE06 and r²SCAN, so part of their difference is one of structure. In HSE06's charge +2 the added atom has pushed one of the stack's own over 2 Å away. The place given is the added atom's, and the trap may lie several Å from it. In a cell of twice the area, charge +2 relaxed to other bonds, which is part of its change there.", "HSE06": 1.27, "HISS": 1.73, "TASK": 0.35, "r²SCAN": 0.38}], "agreement": {"margin": 0.05, "HISS against HSE06": {"on_each_member's_sign": {"agree": 2, "disagree": 0}, "on_each_pair's_order": {"agree": 0, "disagree": 0, "too_close_to_tell": 1}, "mean_difference": 0.44, "mean_absolute_difference_as_percent_of_the_mean_size": 34.5, "mean_absolute_difference_in_changes_between_members_as_percent_of_their_mean_size": null}, "TASK against HSE06": {"on_each_member's_sign": {"agree": 2, "disagree": 0}, "on_each_pair's_order": {"agree": 0, "disagree": 0, "too_close_to_tell": 1}, "mean_difference": -0.94, "mean_absolute_difference_as_percent_of_the_mean_size": 73.7, "mean_absolute_difference_in_changes_between_members_as_percent_of_their_mean_size": null}, "r²SCAN against HSE06": {"on_each_member's_sign": {"agree": 2, "disagree": 0}, "on_each_pair's_order": {"agree": 0, "disagree": 0, "too_close_to_tell": 1}, "mean_difference": -0.87, "mean_absolute_difference_as_percent_of_the_mean_size": 68.2, "mean_absolute_difference_in_changes_between_members_as_percent_of_their_mean_size": null}}}, {"quantity": "the level 0/−1, in eV over the valence edge that each member names", "methods_and_checks": ["Plane-wave PAW DFT, with waves that fade out about a cutoff of 510 eV and end at 561, the one k-point (¼, ¼, ¼) and 0.01 eV of Gaussian smearing. The meta-GGA r²SCAN and the screened hybrid HSE06 each relaxed all the atoms, at a fixed lattice. Each cell is a periodic stack of 200 to 350 atoms or so, and a charge's images are corrected for in a model of layered dielectrics. Each charge has the lowest form that a search found near that site with the charge kept at the defect. Where a level lies outside the stack's gap, one of its charges is only metastable, and may lie several eV over a form that gives its carrier to the bands. A layer's band edges are calculated apart, in the same functional on a k-mesh, and lined up by the potential at its inner atoms. They are the bulk material's, and lack a thin layer's confinement, though a monolayer's are those of the lone sheet. A crystal's have r²SCAN's shift from spin–orbit coupling, which nothing else has, and a glass's lie in the tails of its bands. Against 10 measured levels of dangling bonds at Si and SiC under SiO₂, HSE06 was 0.58 eV off on average (28% of the gap). That failed our check, as it did no better between like cases than predicting no change. On Si its +1/0 levels were on average 0.31 eV too low (28%), and its 0/−1 levels 0.13 eV too high (12%). On SiC those of a C adatom over a second-layer C, which may not be the measured centre, were 2.01 eV too high (62%). Against 46 measured levels of main-group defects in bulk crystals, placed in the middle of such stacks' channels, HSE06 gave a value for 43, and was 0.13 eV off on average (7% of the gap). That missed our marks, but beat predicting no change between like cases. Against 24 measured levels of transition metals placed likewise, HSE06 was 0.18 eV off on average (13% of the gap). That passed our check. Against 9 measured levels in insulators, which are less surely assigned, HSE06 gave a value for 7, and was 0.54 eV off on average (8% of the insulator's calculated gap), mostly too low. That missed our marks, but beat predicting no change between like cases. Against 36 measured valence offsets at insulators, HSE06 was 0.73 eV off on average (36% of their size), mostly too low. That missed our marks, but beat predicting no change between like cases. HSE06's isotropic hyperfine couplings were a median of 22% from 9 measured ones. That missed our marks, but beat predicting no change between like cases."], "members": [{"member": "25%: interstitial O, in charge 0, 6.3 Å into the amorphous InGa₃Zn₂O₈ from interface 1, amorphous InGa₃Zn₂O₈ under amorphous HfO₂; in charge −1, 5.0 Å into the amorphous InGa₃Zn₂O₈ from interface 1, amorphous InGa₃Zn₂O₈ under amorphous HfO₂ (started beside O65), from the valence edge of amorphous InGa₃Zn₂O₈", "note": "In HSE06 these two charges are never the lowest together. In HSE06 these atoms have left their sites in the clean stack, by up to 1.6 Å: in charge −1, Zn42. The energies and levels of such a charge include that rearrangement. In charge −1 the atoms ended in different forms in HSE06 and r²SCAN, so part of their difference is one of structure. In HSE06's charge −1 the added atom has displaced one of the stack's own, which leaves O66 as the interstitial. A cell of twice the area moves HSE06's energy of charge −2 by +0.18 eV, so the values aren't converged to better than that. In HSE06's charge −1 the atoms that have moved or rebonded reach nearly or right across the cell, so that form may need its own periodic images. ", "HSE06": 2.9, "HISS": 3.63, "TASK": 1.46, "r²SCAN": 1.57}, {"member": "50%: interstitial O, in charge 0, 6.9 Å into the amorphous InGaZnO₄ from interface 2, amorphous InGaZnO₄ over amorphous HfO₂; in charge −1, 7.0 Å into the amorphous InGaZnO₄ from interface 2, amorphous InGaZnO₄ over amorphous HfO₂ (started beside O65), from the valence edge of amorphous InGaZnO₄", "note": "In HSE06 these two charges are never the lowest together. In HSE06 these atoms have left their sites in the clean stack, by up to 1.6 Å: in charge −1, O245. The energies and levels of such a charge include that rearrangement. In HSE06's charge −2 the stack has rebonded well beyond the defect, and an atom over 5 Å away has moved by over 1 Å. Its energy and levels include that rearrangement. In HSE06's charge −2 the added atom has displaced one of the stack's own, which leaves O78 as the interstitial. A cell of twice the area moves HSE06's energy of charge −2 by +0.36 eV, so the values aren't converged to better than that. In a cell of twice the area, charge −2 relaxed to other bonds, which is part of its change there.", "HSE06": 2.39, "TASK": 1.35, "r²SCAN": 1.34}, {"member": "75%: interstitial O, in charge 0, 6.6 Å into the amorphous In₃GaZn₂O₈ from interface 2, amorphous In₃GaZn₂O₈ over amorphous HfO₂; in charge −1, 6.9 Å into the amorphous In₃GaZn₂O₈ from interface 1, amorphous In₃GaZn₂O₈ under amorphous HfO₂ (started beside O65), from the valence edge of amorphous In₃GaZn₂O₈", "note": "In HSE06 these two charges are never the lowest together. In HSE06 these atoms have left their sites in the clean stack, by up to 2.9 Å: in charge +2, Zn56 and O83. The energies and levels of such a charge include that rearrangement. In charge +2 and −1 the atoms ended in different forms in HSE06 and r²SCAN, so part of their difference is one of structure. In HSE06's charge +2 the added atom has pushed one of the stack's own over 2 Å away. The place given is the added atom's, and the trap may lie several Å from it. In a cell of twice the area, charge +2 relaxed to other bonds, which is part of its change there.", "HSE06": 1.84, "HISS": 2.41, "TASK": 0.86, "r²SCAN": 0.83}]}, {"quantity": "the level 0/−2, in eV over the valence edge that each member names", "methods_and_checks": ["Plane-wave PAW DFT, with waves that fade out about a cutoff of 510 eV and end at 561, the one k-point (¼, ¼, ¼) and 0.01 eV of Gaussian smearing. The meta-GGA r²SCAN and the screened hybrid HSE06 each relaxed all the atoms, at a fixed lattice. Each cell is a periodic stack of 200 to 350 atoms or so, and a charge's images are corrected for in a model of layered dielectrics. Each charge has the lowest form that a search found near that site with the charge kept at the defect. Where a level lies outside the stack's gap, one of its charges is only metastable, and may lie several eV over a form that gives its carrier to the bands. A layer's band edges are calculated apart, in the same functional on a k-mesh, and lined up by the potential at its inner atoms. They are the bulk material's, and lack a thin layer's confinement, though a monolayer's are those of the lone sheet. A crystal's have r²SCAN's shift from spin–orbit coupling, which nothing else has, and a glass's lie in the tails of its bands. Against 10 measured levels of dangling bonds at Si and SiC under SiO₂, HSE06 was 0.58 eV off on average (28% of the gap). That failed our check, as it did no better between like cases than predicting no change. On Si its +1/0 levels were on average 0.31 eV too low (28%), and its 0/−1 levels 0.13 eV too high (12%). On SiC those of a C adatom over a second-layer C, which may not be the measured centre, were 2.01 eV too high (62%). Against 46 measured levels of main-group defects in bulk crystals, placed in the middle of such stacks' channels, HSE06 gave a value for 43, and was 0.13 eV off on average (7% of the gap). That missed our marks, but beat predicting no change between like cases. Against 24 measured levels of transition metals placed likewise, HSE06 was 0.18 eV off on average (13% of the gap). That passed our check. Against 9 measured levels in insulators, which are less surely assigned, HSE06 gave a value for 7, and was 0.54 eV off on average (8% of the insulator's calculated gap), mostly too low. That missed our marks, but beat predicting no change between like cases. Against 36 measured valence offsets at insulators, HSE06 was 0.73 eV off on average (36% of their size), mostly too low. That missed our marks, but beat predicting no change between like cases. HSE06's isotropic hyperfine couplings were a median of 22% from 9 measured ones. That missed our marks, but beat predicting no change between like cases."], "members": [{"member": "25%: interstitial O, in charge 0, 6.3 Å into the amorphous InGa₃Zn₂O₈ from interface 1, amorphous InGa₃Zn₂O₈ under amorphous HfO₂; in charge −2, 6.5 Å into the amorphous InGa₃Zn₂O₈ from interface 1, amorphous InGa₃Zn₂O₈ under amorphous HfO₂ (started beside O65), from the valence edge of amorphous InGa₃Zn₂O₈", "note": "In HSE06 these atoms have left their sites in the clean stack, by up to 1.6 Å: in charge −1, Zn42. The energies and levels of such a charge include that rearrangement. In charge −1 the atoms ended in different forms in HSE06 and r²SCAN, so part of their difference is one of structure. In HSE06's charge −1 the added atom has displaced one of the stack's own, which leaves O66 as the interstitial. A cell of twice the area moves HSE06's energy of charge −2 by +0.18 eV, so the values aren't converged to better than that. In HSE06's charge −1 the atoms that have moved or rebonded reach nearly or right across the cell, so that form may need its own periodic images. ", "HSE06": 2.16, "HISS": 2.76, "TASK": 1.01, "r²SCAN": 1.11}, {"member": "50%: interstitial O, in charge 0, 6.9 Å into the amorphous InGaZnO₄ from interface 2, amorphous InGaZnO₄ over amorphous HfO₂; in charge −2, 0.9 Å into the amorphous InGaZnO₄ from interface 1, amorphous InGaZnO₄ under amorphous HfO₂ (started beside O65), from the valence edge of amorphous InGaZnO₄", "note": "In HSE06 these atoms have left their sites in the clean stack, by up to 1.6 Å: in charge −1, O245. The energies and levels of such a charge include that rearrangement. In HSE06's charge −2 the stack has rebonded well beyond the defect, and an atom over 5 Å away has moved by over 1 Å. Its energy and levels include that rearrangement. In HSE06's charge −2 the added atom has displaced one of the stack's own, which leaves O78 as the interstitial. A cell of twice the area moves HSE06's energy of charge −2 by +0.36 eV, so the values aren't converged to better than that. In a cell of twice the area, charge −2 relaxed to other bonds, which is part of its change there.", "HSE06": 1.66, "HISS": 2.12, "TASK": 0.73, "r²SCAN": 0.75}, {"member": "75%: interstitial O, in charge 0, 6.6 Å into the amorphous In₃GaZn₂O₈ from interface 2, amorphous In₃GaZn₂O₈ over amorphous HfO₂; in charge −2, 7.1 Å into the amorphous In₃GaZn₂O₈ from interface 2, amorphous In₃GaZn₂O₈ over amorphous HfO₂ (started beside O65), from the valence edge of amorphous In₃GaZn₂O₈", "note": "In HSE06 these atoms have left their sites in the clean stack, by up to 2.9 Å: in charge +2, Zn56 and O83. The energies and levels of such a charge include that rearrangement. In charge +2 and −1 the atoms ended in different forms in HSE06 and r²SCAN, so part of their difference is one of structure. In HSE06's charge +2 the added atom has pushed one of the stack's own over 2 Å away. The place given is the added atom's, and the trap may lie several Å from it. In a cell of twice the area, charge +2 relaxed to other bonds, which is part of its change there.", "HSE06": 1.62, "HISS": 2.09, "TASK": 0.74, "r²SCAN": 0.7}], "agreement": {"margin": 0.05, "HISS against HSE06": {"on_each_member's_sign": {"agree": 3, "disagree": 0}, "on_each_pair's_order": {"agree": 2, "disagree": 0, "too_close_to_tell": 1}, "mean_difference": 0.51, "mean_absolute_difference_as_percent_of_the_mean_size": 28.1, "mean_absolute_difference_in_changes_between_members_as_percent_of_their_mean_size": 25.9}, "TASK against HSE06": {"on_each_member's_sign": {"agree": 3, "disagree": 0}, "on_each_pair's_order": {"agree": 2, "disagree": 0, "too_close_to_tell": 1}, "mean_difference": -0.987, "mean_absolute_difference_as_percent_of_the_mean_size": 54.4, "mean_absolute_difference_in_changes_between_members_as_percent_of_their_mean_size": 50.0}, "r²SCAN against HSE06": {"on_each_member's_sign": {"agree": 3, "disagree": 0}, "on_each_pair's_order": {"agree": 2, "disagree": 0, "too_close_to_tell": 1}, "mean_difference": -0.96, "mean_absolute_difference_as_percent_of_the_mean_size": 52.9, "mean_absolute_difference_in_changes_between_members_as_percent_of_their_mean_size": 25.9}}}, {"quantity": "the level −1/−2, in eV over the valence edge that each member names", "methods_and_checks": ["Plane-wave PAW DFT, with waves that fade out about a cutoff of 510 eV and end at 561, the one k-point (¼, ¼, ¼) and 0.01 eV of Gaussian smearing. The meta-GGA r²SCAN and the screened hybrid HSE06 each relaxed all the atoms, at a fixed lattice. Each cell is a periodic stack of 200 to 350 atoms or so, and a charge's images are corrected for in a model of layered dielectrics. Each charge has the lowest form that a search found near that site with the charge kept at the defect. Where a level lies outside the stack's gap, one of its charges is only metastable, and may lie several eV over a form that gives its carrier to the bands. A layer's band edges are calculated apart, in the same functional on a k-mesh, and lined up by the potential at its inner atoms. They are the bulk material's, and lack a thin layer's confinement, though a monolayer's are those of the lone sheet. A crystal's have r²SCAN's shift from spin–orbit coupling, which nothing else has, and a glass's lie in the tails of its bands. Against 10 measured levels of dangling bonds at Si and SiC under SiO₂, HSE06 was 0.58 eV off on average (28% of the gap). That failed our check, as it did no better between like cases than predicting no change. On Si its +1/0 levels were on average 0.31 eV too low (28%), and its 0/−1 levels 0.13 eV too high (12%). On SiC those of a C adatom over a second-layer C, which may not be the measured centre, were 2.01 eV too high (62%). Against 46 measured levels of main-group defects in bulk crystals, placed in the middle of such stacks' channels, HSE06 gave a value for 43, and was 0.13 eV off on average (7% of the gap). That missed our marks, but beat predicting no change between like cases. Against 24 measured levels of transition metals placed likewise, HSE06 was 0.18 eV off on average (13% of the gap). That passed our check. Against 9 measured levels in insulators, which are less surely assigned, HSE06 gave a value for 7, and was 0.54 eV off on average (8% of the insulator's calculated gap), mostly too low. That missed our marks, but beat predicting no change between like cases. Against 36 measured valence offsets at insulators, HSE06 was 0.73 eV off on average (36% of their size), mostly too low. That missed our marks, but beat predicting no change between like cases. HSE06's isotropic hyperfine couplings were a median of 22% from 9 measured ones. That missed our marks, but beat predicting no change between like cases."], "members": [{"member": "25%: interstitial O, in charge −1, 5.0 Å into the amorphous InGa₃Zn₂O₈ from interface 1, amorphous InGa₃Zn₂O₈ under amorphous HfO₂; in charge −2, 6.5 Å into the amorphous InGa₃Zn₂O₈ from interface 1, amorphous InGa₃Zn₂O₈ under amorphous HfO₂ (started beside O65), from the valence edge of amorphous InGa₃Zn₂O₈", "note": "In HSE06 these two charges are never the lowest together. In HSE06 these atoms have left their sites in the clean stack, by up to 1.6 Å: in charge −1, Zn42. The energies and levels of such a charge include that rearrangement. In charge −1 the atoms ended in different forms in HSE06 and r²SCAN, so part of their difference is one of structure. In HSE06's charge −1 the added atom has displaced one of the stack's own, which leaves O66 as the interstitial. A cell of twice the area moves HSE06's energy of charge −2 by +0.18 eV, so the values aren't converged to better than that. In HSE06's charge −1 the atoms that have moved or rebonded reach nearly or right across the cell, so that form may need its own periodic images. ", "HSE06": 1.41, "HISS": 1.89, "TASK": 0.56, "r²SCAN": 0.64}, {"member": "50%: interstitial O, in charge −1, 7.0 Å into the amorphous InGaZnO₄ from interface 2, amorphous InGaZnO₄ over amorphous HfO₂; in charge −2, 0.9 Å into the amorphous InGaZnO₄ from interface 1, amorphous InGaZnO₄ under amorphous HfO₂ (started beside O65), from the valence edge of amorphous InGaZnO₄", "note": "In HSE06 these two charges are never the lowest together. In HSE06 these atoms have left their sites in the clean stack, by up to 1.6 Å: in charge −1, O245. The energies and levels of such a charge include that rearrangement. In HSE06's charge −2 the stack has rebonded well beyond the defect, and an atom over 5 Å away has moved by over 1 Å. Its energy and levels include that rearrangement. In HSE06's charge −2 the added atom has displaced one of the stack's own, which leaves O78 as the interstitial. A cell of twice the area moves HSE06's energy of charge −2 by +0.36 eV, so the values aren't converged to better than that. In a cell of twice the area, charge −2 relaxed to other bonds, which is part of its change there.", "HSE06": 0.93, "HISS": 1.38, "r²SCAN": 0.15}, {"member": "75%: interstitial O, in charge −1, 6.9 Å into the amorphous In₃GaZn₂O₈ from interface 1, amorphous In₃GaZn₂O₈ under amorphous HfO₂; in charge −2, 7.1 Å into the amorphous In₃GaZn₂O₈ from interface 2, amorphous In₃GaZn₂O₈ over amorphous HfO₂ (started beside O65), from the valence edge of amorphous In₃GaZn₂O₈", "note": "In HSE06 these two charges are never the lowest together. In HSE06 these atoms have left their sites in the clean stack, by up to 2.9 Å: in charge +2, Zn56 and O83. The energies and levels of such a charge include that rearrangement. In charge +2 and −1 the atoms ended in different forms in HSE06 and r²SCAN, so part of their difference is one of structure. In HSE06's charge +2 the added atom has pushed one of the stack's own over 2 Å away. The place given is the added atom's, and the trap may lie several Å from it. In a cell of twice the area, charge +2 relaxed to other bonds, which is part of its change there.", "HSE06": 1.4, "HISS": 1.77, "TASK": 0.62, "r²SCAN": 0.56}]}]}